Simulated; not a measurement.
{"formula": "KTlBeBr4", "space_group": "P2_1/m", "property": "orbital make-up of the electronic states", "method": {"name": "r²SCAN+rVV10, with Löwdin's projections of the states", "program": "our DFT code", "known_error": "In our tests on 61 crystals, our DFT code and VASP agreed within 0.05 eV on a centre and 1 point on a share nine times in ten, but another choice of orbitals often changes a share by 10 to 60% of itself, and typically moves a centre by 0.1 eV, or by 0.3 for an early metal's d and 0.7 for a metal's p."}, "notes": ["Our DFT code projects the states on free atoms' orbitals, made orthogonal by Löwdin's method, and our own script averages over energy, so counts and shares are approximate.", "A shell's centre is the mean energy of the middle 80% of its filled states, over all its element's atoms, and its marks are the means around their 10% and 90% points. Its count includes its share of the bonds, so a formally empty shell has one too.", "Energies are from the valence-band top, and states are counted down to −17 eV. A shell may have gaps between its marks, so its centre is a mean and needn't be a level. Weight in a distant band can pull a mark far out, and the centre too.", "The shares of the highest filled and the lowest empty state are means over any states that are degenerate with them. Those within 0.3 eV can differ, since a flatter band nearby can outweigh that state.", "The rest of the states lies in shells that aren't named, such as most elements' outer s, or in no orbital, as between the atoms. Most metals' empty p shells aren't projected on, so their neighbours' counts and shares take in part of that weight.", "These states are calculated without spin–orbit coupling, which would split Br 4p and Tl 6p.", "The remaining notes are on the crystal's structure and ground state.", "Without spin–orbit coupling, the gap in r²SCAN+rVV10 of a halide of Tl or Pb is typically about 10% too narrow.", "With spin–orbit coupling a gap in r²SCAN+rVV10 is usually too narrow, so it needn't be nearer the real one than the gap without."], "values": {"filled_shells": {"K 3p": {"electrons_per_atom": 6.0, "centre_eV": -11.95, "lower_mark_eV": -12.0, "upper_mark_eV": -11.9}, "Tl 6s": {"electrons_per_atom": 2.0, "centre_eV": -3.07, "lower_mark_eV": -4.3, "upper_mark_eV": -0.3}, "Tl 6p": {"electrons_per_atom": 0.7, "centre_eV": null, "lower_mark_eV": null, "upper_mark_eV": -0.7}, "Br 4p": {"electrons_per_atom": 5.4, "centre_eV": -1.32, "lower_mark_eV": -3.2, "upper_mark_eV": -0.3}}, "shares_within_0.3_eV_of_the_valence_band_top_percent": {"Br 4p": 87, "Tl 6s": 11, "Tl 6p": 1, "the rest": 1}, "shares_within_0.3_eV_of_the_conduction_band_bottom_percent": {"Tl 6p": 74, "Br 4p": 6, "the rest": 20}, "shares_of_the_highest_filled_state_percent": {"Br 4p": 76, "Tl 6s": 22, "Tl 6p": 1, "the rest": 2}, "shares_of_the_lowest_empty_state_percent": {"Tl 6p": 69, "Br 4p": 3, "the rest": 27}}, "structure": {"cell": {"a": 6.687, "b": 7.083, "c": 9.287, "beta": 109.74}, "sites": [["K", "2e", 0.1984, 0.25, 0.0312], ["Tl", "2e", 0.3135, 0.25, 0.5916], ["Be", "2e", 0.8157, 0.25, 0.2218], ["Br", "2e", 0.5911, 0.25, 0.3451], ["Br", "2e", 0.6572, 0.25, 0.9702], ["Br", "4f", -0.0221, 0.5026, 0.716]], "relaxed_in": "r²SCAN+rVV10", "starting_structure": "a calculated one from the Alexandria database"}, "ground_state": {"method": "r²SCAN+rVV10", "program": "our DFT code", "energy_above_hull_meV_per_atom": 0, "magnetic_order": "none"}, "notes_on_the_results": {"notes": ["Part of Tl 6p lies far down, among the s bands, which pull its lower mark down to −13.8 eV, and can pull its centre too, which comes out at −3.47 eV, so neither is given as a value.", "The highest energy at which K 3p holds most of the states is −11.84 eV, and the next band begins 2.20 eV above that."]}, "run_times": {"this_property": ["Our DFT code, r²SCAN+rVV10 single point with density of states (14 atoms, 48 k-points, 504-point k-mesh for the density of states): 63 s on 16 vCPUs (Intel Xeon)."]}}